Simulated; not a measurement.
{"material": "amorphous Si₆₂Al₂₀K₁₃Zr₅ oxide", "family": "silicate glasses and oxynitrides", "design": {"base": "Si", "second": "Al", "second_percent": 20, "third": "K", "third_percent": 13, "fourth": "Zr", "fourth_percent": 5, "nitrogen": 0}, "nominal_atomic_percent": {"Al": 7.39, "K": 4.81, "O": 63.03, "Si": 22.92, "Zr": 1.85}, "method": "The learned potential PET-MAD-S 1.6 cooled 6 melts of about 100 atoms (starting temperature 4000 to 4500 K) at 87 to 99 K/ps, with its pressure corrected to DFT's, to 45% of their starting temperature, and then to 300 K in a few ps. r²SCAN+rVV10 then relaxed each glass's atoms and volume at 0 K. Springs kept the hot anions from pairing. So fast a quench leaves more disorder than a real glass has, and the composition may really crystallise or unmix. VASP then calculated the cells in r²SCAN+rVV10 at one k-point, without spin. A cell counts as relaxed if no force is over 0.15 eV/Å. A learned potential proposes how the ions follow a strain or a field, and directions in which it slides are pinned. That can leave one cell's modulus a fifth too high. The moduli are Voigt's averages, an upper bound. Neighbours are counted within 1.32 times the cation's usual distance to its three nearest anions, and their means are over the cations. The mean bond length averages each kind of bond's median. The formation energy is from the elements' crystals and molecules, whose runs had their own cutoff and k-meshes, with no correction. The electrons' responses are plain r²SCAN's. The spectrum is of independent electrons on a finer mesh, with the empty bands raised by HSE06's shift. Tauc's line is fitted where α is 30,000 to 100,000 per cm, and no gap is given where it ends well below the cells' lowest transitions. The index is at 633 nm, from ε∞ in a finite field, with that spectrum's dispersion.", "check_against_measurements": {"summary": "Against measurements on dense films and bulk glasses of oxides and oxynitrides, this method's mean error, and its root-mean-square error in a change, were: density 1% low and 5% (45 cases); Young's modulus 18% low and 21% (29 cases); index 1% high and 3% (34 cases); dielectric constant κ 3% low and 37% (76 cases); Tauc gap 13% low and 23% (31 cases, and 1 with no value). Over amorphous materials of all sorts, they were 1% high and 2% for 50 bond lengths, and 1% high and 13% for 53 coordination numbers. No formation energy or thermal conductivity was compared.", "properties": {"density": {"bar": "met", "least_change_taken_as_resolved": "12%"}, "Young's modulus": {"bar": "missed, with an error in a change of 21% (23% among films), against a bar of 11% and 64% for predicting no change", "least_change_taken_as_resolved": "26%"}, "refractive index": {"bar": "missed, with an error in a change of 4.1% among films, against a bar of 3.5% and 19% for predicting no change", "least_change_taken_as_resolved": "7%"}, "dielectric constant κ": {"bar": "missed, with an error in a change of 37% (45% among films), against a bar of 15% and 90% for predicting no change", "least_change_taken_as_resolved": "57%"}, "Tauc gap": {"bar": "missed, with an error in a change of 23%, against a bar of 9% and 39% for predicting no change", "least_change_taken_as_resolved": "26%"}, "mean bond length": {"bar": "missed, with an error in a change of 2.7% among films, against a bar of 2% and 22% for predicting no change", "least_change_taken_as_resolved": "4%"}, "mean coordination number": {"bar": "missed, with an error in a change of 13% (15% among films), against a bar of 10% and 69% for predicting no change", "least_change_taken_as_resolved": "17%"}}}, "density_g_per_cm3": {"mean": 2.421, "standard_error": 0.028, "cells": 6}, "youngs_modulus_gpa": {"mean": 61.411, "standard_error": 1.75, "cells": 6}, "refractive_index": {"mean": 1.509, "standard_error": 0.008, "cells": 4}, "static_dielectric_constant": {"mean": 5.518, "standard_error": 0.099, "cells": 4}, "tauc_gap_ev": {"mean": 5.952, "standard_error": 0.356, "cells": 4}, "mean_coordination": {"mean": 4.565, "standard_error": 0.071, "cells": 6}, "mean_bond_length_angstrom": {"mean": 1.979, "standard_error": 0.024, "cells": 6}, "formation_energy_ev_per_atom": {"mean": -3.011, "standard_error": 0.006, "cells": 6}, "reuss_lower_bound_on_youngs_modulus_gpa": 54.925, "neighbours": {"Al": {"O": {"number": 4.022, "median_distance_angstrom": 1.754}}, "K": {"O": {"number": 7.828, "median_distance_angstrom": 3.006}}, "O": {"Al": {"number": 0.476, "median_distance_angstrom": 1.754}, "K": {"number": 0.597, "median_distance_angstrom": 3.006}, "Si": {"number": 1.453, "median_distance_angstrom": 1.623}, "Zr": {"number": 0.153, "median_distance_angstrom": 2.046}}, "Si": {"O": {"number": 4.0, "median_distance_angstrom": 1.623}}, "Zr": {"O": {"number": 5.273, "median_distance_angstrom": 2.046}}}, "spectrum": {"note": "Near and below the gap it includes the defect states that so fast a quench leaves.", "photon_energy_ev": [5.0, 5.5, 6.0, 6.5, 7.0, 7.5, 8.0, 8.5, 9.0], "epsilon_2": [0.0, 0.001, 0.007, 0.03, 0.188, 0.378, 0.522, 0.654, 0.803]}, "notes_on_the_results": {"remarks": ["HSE06's highest filled and lowest empty levels at Γ, which may be a defect's, lie 5.86, 6.04, 4.73, 5.99 eV apart in the cells. It puts the six levels on each side of the gap 1.19 eV further apart, on average, than r²SCAN does.", "Tauc's line is fitted to the cells' mean r²SCAN spectrum of independent electrons, raised by that much, where α is 30,000 to 100,000 cm⁻¹. α first reaches 10,000 cm⁻¹ at 6.70 eV and 100,000 cm⁻¹ at 7.70 eV.", "The cells' own indices are 1.509, 1.532, 1.492, 1.504, and those cells' mean density is 2.431 g/cm³."]}, "run_times": ["melt and quench on the learned potential PET-MAD-S 1.6 (with VASP's single points, to correct its pressure), 6 runs (100 to 102 atoms): 4,226 to 6,558 s each on 4 vCPUs (AMD EPYC, Intel Xeon).", "r²SCAN+rVV10 relaxation in VASP, 6 runs (100 to 102 atoms): 405 to 2,077 s each on 16 vCPUs (AMD EPYC, Intel Xeon).", "r²SCAN response to a field in VASP, 4 runs (100 to 101 atoms): 1,666 to 2,738 s each on 16 vCPUs (AMD EPYC).", "r²SCAN response to a field in VASP (again, by damped steps, as the Born charges had missed their sum rule), 3 runs (100 to 101 atoms): 1,513 to 2,654 s each on 16 vCPUs (AMD EPYC).", "r²SCAN+rVV10 force constants in VASP, 4 runs (100 to 101 atoms): 605 to 906 s each on 16 vCPUs (AMD EPYC, Intel Xeon).", "r²SCAN+rVV10 elastic constants in VASP, 6 runs (100 to 102 atoms): 653 to 1,604 s each on 16 vCPUs (AMD EPYC, Intel Xeon).", "HSE06 levels in VASP, 4 runs (100 to 101 atoms): 148 to 185 s each on 16 vCPUs (AMD EPYC, Intel Xeon).", "r²SCAN optical spectrum in VASP, 4 runs (100 to 101 atoms): 419 to 691 s each on 16 vCPUs (AMD EPYC, Intel Xeon)."]}